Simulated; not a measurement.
{"material": "CdS/In₀.₇₅Ga₀.₂₅P on InP(110)", "family": "junctions between semiconductors of different families", "design": {"substrate": "InP", "face": "110", "first": "CdS", "second": "In0.75Ga0.25P"}, "junction": "CdS/In₀.₇₅Ga₀.₂₅P on InP(110)", "substrate": "InP", "face": "110", "method": "VASP. Each layer is strained to the substrate's lattice and relaxed in r²SCAN+rVV10. Its band edges are HSE06's, plus the shift that spin–orbit coupling gives the valence edge in r²SCAN. A superlattice of the two, relaxed in r²SCAN, lines them up. An alloy's conduction edge is the centre of its lowest unfolded valley. Its valence edge comes from the centre of its cell's three top levels, split again by the standard three-band formula, with its parents' calculated splitting under this strain and the cell's own strength of spin–orbit coupling.", "check_against_measurements": {"summary": "Against 14 measured junctions between families, the barrier for holes missed by 0.38 eV on average and by up to 0.75. Ten have germanium or its tin alloy as one side, six of them from one laboratory, and all ten steps came out too large in size. Only two join a III–V to a II–VI, and both came out about 0.2 eV too small. The other two, with silicon and copper chloride, came out 0.6 eV too small, and silicon-rich layers were left out of these rules after that was seen. Ten were measured on (001), where the offset depends on the interface's make-up, and all were calculated on (110). Barriers for electrons missed by 0.34 on average, their changes were no better than predicting none, and the gaps weren't scored.", "properties": {"barrier for holes": {"bar": "missed, with values 0.38 eV off on average against a bar of 0.34, though its error in a change is 0.17 where predicting no change has 0.49", "least_change_taken_as_resolved": "0.65 eV"}}, "failed": {"barrier for electrons": "an error in a change of 0.34 eV, against a bar of 0.17 and 0.33 for predicting no change"}}, "limits": "The atoms are at rest and the interfaces abrupt. Each layer is taken as coherent and uniform, whether or not it could be grown so. This method's gaps are mostly too small, by up to about 0.3 eV in cubic III–V compounds, 0.5 in cubic II–VI ones and 0.9 in ZnO, so it can close a narrow gap that is really open. Real interfaces between families mix and dope each other, which is left out. Against the centre of the top levels in cells of 256 atoms, in r²SCAN without spin–orbit coupling, an alloy's valence edge was mostly within 0.04 eV, but up to 0.12 too low in alloys of very unlike anions, whose highest, partly localised level lay up to 0.18 above it. The small cell also mixes the valleys, so the conduction edge can lie 0.3 eV above the cell's lowest level, and is then uncertain by about 0.1.", "definition": "A barrier is the step in energy that a carrier meets in passing from the first layer into the second, as the mean of the superlattice's two interfaces. For electrons it is the second layer's conduction edge less the first's, and for holes the first layer's valence edge less the second's.", "barriers_eV": {"HSE06": {"electrons": 0.164, "holes": -0.99}, "HSE06 with spin–orbit coupling": {"electrons": 0.164, "holes": -0.988}}, "alignment_as_calculated": "of type II, with electrons in the first layer and holes in the second, whose edges lie 1.10 eV apart, though its smaller barrier is near enough to zero for the method's error to change the type", "first_layer": {"material": "CdS", "cell": "four atoms", "unstrained_a_by_Vegards_law_A": 5.863, "mean_strain_in_plane_percent": 0.38, "strain_along_growth_axis_percent": -0.43, "mean_tensile_stress_in_plane_GPa": 0.3, "mean_bond_lengths_A": {"Cd–S": 2.541}, "band_gap_eV": {"HSE06": 2.094, "HSE06 with spin–orbit coupling": 2.087}, "HSE06_valleys_above_conduction_edge_eV": {"Γ": [-0.0], "L": [1.93, 1.93, 1.98, 1.98], "X": [2.35, 2.35, 2.36], "Δ": [2.46, 2.46, 2.47]}, "r2SCAN_splitting_of_top_two_valence_bands_eV": 0.024, "structure_before_relaxing": {"cell_A": [[4.161, 0.0, 0.0], [0.0, 5.885, 0.0], [0.0, 0.0, 4.136]], "symbols": ["Cd", "S", "Cd", "S"], "positions_A": [[0.0, 0.0, 1.034], [0.0, 1.471, 3.102], [2.081, 2.942, 3.102], [2.081, 4.414, 1.034]]}, "structure_after_relaxing": {"cell_A": [[4.161, 0.0, 0.0], [0.0, 5.885, 0.0], [0.0, 0.0, 4.128]], "symbols": ["Cd", "S", "Cd", "S"], "positions_A": [[0.0, -0.005, 1.032], [-0.0, 1.477, 3.096], [2.081, 2.937, 3.096], [2.081, 4.419, 1.032]]}}, "second_layer": {"material": "In0.75Ga0.25P", "cell": "one special quasirandom structure of 32 atoms", "unstrained_a_by_Vegards_law_A": 5.773, "mean_strain_in_plane_percent": 1.94, "strain_along_growth_axis_percent": -1.17, "mean_tensile_stress_in_plane_GPa": 2.9, "mean_bond_lengths_A": {"Ga–P": 2.416, "In–P": 2.561}, "band_gap_eV": {"HSE06": 1.267, "HSE06 with spin–orbit coupling": 1.262}, "HSE06_valleys_above_conduction_edge_eV": {"Γ": [0.0], "L": [0.6, 0.6, 0.87, 0.87], "X": [0.96, 0.95, 0.88], "Δ": [1.0, 0.99, 0.97]}, "splitting_of_top_two_valence_bands_from_its_parents_under_this_strain_eV": 0.18, "small_cells_own_highest_level_above_the_valence_edge_eV": 0.005, "structure_before_relaxing": {"cell_A": [[8.323, 0.0, 0.0], [0.0, 11.77, 0.0], [0.0, 0.0, 8.071]], "symbols": ["In", "P", "In", "P", "In", "P", "In", "P", "In", "P", "In", "P", "Ga", "P", "Ga", "P", "In", "P", "In", "P", "Ga", "P", "In", "P", "In", "P", "In", "P", "Ga", "P", "In", "P"], "positions_A": [[0.0, 0.0, 1.009], [0.0, 1.471, 3.026], [2.081, 2.942, 3.026], [2.081, 4.414, 1.009], [0.0, 0.0, 5.044], [0.0, 1.471, 7.062], [2.081, 2.942, 7.062], [2.081, 4.414, 5.044], [0.0, 5.885, 1.009], [0.0, 7.356, 3.026], [2.081, 8.828, 3.026], [2.081, 10.299, 1.009], [0.0, 5.885, 5.044], [0.0, 7.356, 7.062], [2.081, 8.828, 7.062], [2.081, 10.299, 5.044], [4.161, 0.0, 1.009], [4.161, 1.471, 3.026], [6.242, 2.942, 3.026], [6.242, 4.414, 1.009], [4.161, 0.0, 5.044], [4.161, 1.471, 7.062], [6.242, 2.942, 7.062], [6.242, 4.414, 5.044], [4.161, 5.885, 1.009], [4.161, 7.356, 3.026], [6.242, 8.828, 3.026], [6.242, 10.299, 1.009], [4.161, 5.885, 5.044], [4.161, 7.356, 7.062], [6.242, 8.828, 7.062], [6.242, 10.299, 5.044]]}, "structure_after_relaxing": {"cell_A": [[8.323, 0.0, 0.0], [0.0, 11.77, 0.0], [0.0, 0.0, 8.069]], "symbols": ["In", "P", "In", "P", "In", "P", "In", "P", "In", "P", "In", "P", "Ga", "P", "Ga", "P", "In", "P", "In", "P", "Ga", "P", "In", "P", "In", "P", "In", "P", "Ga", "P", "In", "P"], "positions_A": [[0.021, -0.05, 0.99], [0.007, 1.483, 3.034], [2.097, 2.949, 3.088], [2.091, 4.399, 1.01], [0.017, -0.042, 5.058], [-0.0, 1.51, 7.05], [2.099, 2.955, 7.0], [2.082, 4.602, 5.044], [0.019, 5.896, 0.986], [-0.001, 7.31, 3.128], [2.099, 8.782, 3.073], [2.082, 10.164, 0.906], [0.021, 5.927, 5.061], [0.102, 7.399, 6.952], [2.104, 8.797, 6.997], [2.182, 10.31, 5.131], [4.143, -0.054, 0.994], [4.147, 1.391, 3.135], [6.22, 2.959, 3.09], [6.232, 4.428, 1.002], [4.147, -0.027, 5.065], [4.159, 1.419, 6.957], [6.222, 2.96, 7.005], [6.24, 4.63, 5.063], [4.143, 5.889, 0.987], [4.161, 7.281, 3.119], [6.223, 8.786, 3.084], [6.245, 10.254, 1.011], [4.14, 5.92, 5.062], [4.064, 7.37, 6.965], [6.226, 8.786, 7.006], [6.139, 10.399, 5.046]]}}, "superlattice_before_relaxing": {"cell_A": [[8.323, 0.0, 0.0], [0.0, 11.77, 0.0], [0.0, 0.0, 32.649]], "symbols": ["Cd", "S", "Cd", "S", "Cd", "S", "Cd", "S", "Cd", "S", "Cd", "S", "Cd", "S", "Cd", "S", "Cd", "S", "Cd", "S", "Cd", "S", "Cd", "S", "Cd", "S", "Cd", "S", "Cd", "S", "Cd", "S", "Cd", "S", "Cd", "S", "Cd", "S", "Cd", "S", "Cd", "S", "Cd", "S", "Cd", "S", "Cd", "S", "Cd", "S", "Cd", "S", "Cd", "S", "Cd", "S", "Cd", "S", "Cd", "S", "Cd", "S", "Cd", "S", "In", "P", "In", "P", "In", "P", "In", "P", "In", "P", "In", "P", "Ga", "P", "Ga", "P", "In", "P", "In", "P", "Ga", "P", "In", "P", "In", "P", "In", "P", "Ga", "P", "In", "P", "In", "P", "In", "P", "In", "P", "In", "P", "In", "P", "In", "P", "Ga", "P", "Ga", "P", "In", "P", "In", "P", "Ga", "P", "In", "P", "In", "P", "In", "P", "Ga", "P", "In", "P"], "positions_A": [[0.0, 11.765, 1.032], [0.0, 1.477, 3.096], [2.081, 2.937, 3.096], [2.081, 4.419, 1.032], [0.0, 11.765, 5.16], [0.0, 1.477, 7.224], [2.081, 2.937, 7.224], [2.081, 4.419, 5.16], [0.0, 11.765, 9.288], [0.0, 1.477, 11.352], [2.081, 2.937, 11.352], [2.081, 4.419, 9.288], [0.0, 11.765, 13.416], [0.0, 1.477, 15.48], [2.081, 2.937, 15.48], [2.081, 4.419, 13.416], [0.0, 5.88, 1.032], [0.0, 7.362, 3.096], [2.081, 8.822, 3.096], [2.081, 10.304, 1.032], [0.0, 5.88, 5.16], [0.0, 7.362, 7.224], [2.081, 8.822, 7.224], [2.081, 10.304, 5.16], [0.0, 5.88, 9.288], [0.0, 7.362, 11.352], [2.081, 8.822, 11.352], [2.081, 10.304, 9.288], [0.0, 5.88, 13.416], [0.0, 7.362, 15.48], [2.081, 8.822, 15.48], [2.081, 10.304, 13.416], [4.161, 11.765, 1.032], [4.161, 1.477, 3.096], [6.242, 2.937, 3.096], [6.242, 4.419, 1.032], [4.161, 11.765, 5.16], [4.161, 1.477, 7.224], [6.242, 2.937, 7.224], [6.242, 4.419, 5.16], [4.161, 11.765, 9.288], [4.161, 1.477, 11.352], [6.242, 2.937, 11.352], [6.242, 4.419, 9.288], [4.161, 11.765, 13.416], [4.161, 1.477, 15.48], [6.242, 2.937, 15.48], [6.242, 4.419, 13.416], [4.161, 5.88, 1.032], [4.161, 7.362, 3.096], [6.242, 8.822, 3.096], [6.242, 10.304, 1.032], [4.161, 5.88, 5.16], [4.161, 7.362, 7.224], [6.242, 8.822, 7.224], [6.242, 10.304, 5.16], [4.161, 5.88, 9.288], [4.161, 7.362, 11.352], [6.242, 8.822, 11.352], [6.242, 10.304, 9.288], [4.161, 5.88, 13.416], [4.161, 7.362, 15.48], [6.242, 8.822, 15.48], [6.242, 10.304, 13.416], [0.021, 11.72, 17.501], [0.007, 1.483, 19.546], [2.097, 2.949, 19.6], [2.091, 4.399, 17.521], [0.017, 11.728, 21.57], [8.323, 1.51, 23.561], [2.099, 2.955, 23.512], [2.082, 4.602, 21.556], [0.019, 5.896, 17.498], [8.322, 7.31, 19.64], [2.099, 8.782, 19.585], [2.082, 10.164, 17.418], [0.021, 5.927, 21.572], [0.102, 7.399, 23.464], [2.104, 8.797, 23.509], [2.182, 10.31, 21.643], [4.143, 11.716, 17.505], [4.147, 1.391, 19.646], [6.22, 2.959, 19.602], [6.232, 4.428, 17.514], [4.147, 11.743, 21.576], [4.159, 1.419, 23.468], [6.222, 2.96, 23.517], [6.24, 4.63, 21.574], [4.143, 5.889, 17.499], [4.161, 7.281, 19.631], [6.223, 8.786, 19.595], [6.245, 10.254, 17.522], [4.14, 5.92, 21.574], [4.064, 7.37, 23.477], [6.226, 8.786, 23.517], [6.139, 10.399, 21.557], [0.021, 11.72, 25.57], [0.007, 1.483, 27.615], [2.097, 2.949, 27.668], [2.091, 4.399, 25.59], [0.017, 11.728, 29.639], [8.323, 1.51, 31.63], [2.099, 2.955, 31.58], [2.082, 4.602, 29.625], [0.019, 5.896, 25.567], [8.322, 7.31, 27.708], [2.099, 8.782, 27.653], [2.082, 10.164, 25.487], [0.021, 5.927, 29.641], [0.102, 7.399, 31.532], [2.104, 8.797, 31.577], [2.182, 10.31, 29.711], [4.143, 11.716, 25.574], [4.147, 1.391, 27.715], [6.22, 2.959, 27.671], [6.232, 4.428, 25.583], [4.147, 11.743, 29.645], [4.159, 1.419, 31.537], [6.222, 2.96, 31.585], [6.24, 4.63, 29.643], [4.143, 5.889, 25.567], [4.161, 7.281, 27.7], [6.223, 8.786, 27.664], [6.245, 10.254, 25.591], [4.14, 5.92, 29.642], [4.064, 7.37, 31.545], [6.226, 8.786, 31.586], [6.139, 10.399, 29.626]]}, "superlattice_after_relaxing": {"cell_A": [[8.323, 0.0, 0.0], [0.0, 11.77, 0.0], [0.0, 0.0, 32.649]], "symbols": ["Cd", "S", "Cd", "S", "Cd", "S", "Cd", "S", "Cd", "S", "Cd", "S", "Cd", "S", "Cd", "S", "Cd", "S", "Cd", "S", "Cd", "S", "Cd", "S", "Cd", "S", "Cd", "S", "Cd", "S", "Cd", "S", "Cd", "S", "Cd", "S", "Cd", "S", "Cd", "S", "Cd", "S", "Cd", "S", "Cd", "S", "Cd", "S", "Cd", "S", "Cd", "S", "Cd", "S", "Cd", "S", "Cd", "S", "Cd", "S", "Cd", "S", "Cd", "S", "In", "P", "In", "P", "In", "P", "In", "P", "In", "P", "In", "P", "Ga", "P", "Ga", "P", "In", "P", "In", "P", "Ga", "P", "In", "P", "In", "P", "In", "P", "Ga", "P", "In", "P", "In", "P", "In", "P", "In", "P", "In", "P", "In", "P", "In", "P", "Ga", "P", "Ga", "P", "In", "P", "In", "P", "Ga", "P", "In", "P", "In", "P", "In", "P", "Ga", "P", "In", "P"], "positions_A": [[0.028, 11.701, 0.952], [0.004, 1.334, 3.091], [2.082, 2.796, 3.086], [2.09, 4.363, 1.067], [0.003, 11.644, 5.162], [0.001, 1.36, 7.215], [2.082, 2.819, 7.202], [2.082, 4.293, 5.135], [0.001, 11.641, 9.271], [-0.001, 1.356, 11.333], [2.081, 2.815, 11.314], [2.08, 4.303, 9.26], [-0.0, 11.626, 13.381], [-0.003, 1.374, 15.438], [2.075, 2.899, 15.501], [2.079, 4.298, 13.371], [0.03, 5.923, 0.886], [0.003, 7.244, 3.077], [2.08, 8.703, 3.021], [2.088, 10.107, 0.866], [-0.0, 5.752, 5.132], [0.001, 7.238, 7.197], [2.081, 8.705, 7.168], [2.082, 10.181, 5.092], [-0.001, 5.765, 9.269], [-0.001, 7.236, 11.344], [2.08, 8.699, 11.313], [2.081, 10.177, 9.245], [-0.002, 5.756, 13.414], [-0.003, 7.273, 15.485], [2.074, 8.809, 15.539], [2.08, 10.172, 13.381], [4.143, 11.713, 0.886], [4.161, 1.331, 3.041], [6.244, 2.805, 3.049], [6.24, 4.409, 1.044], [4.16, 11.651, 5.128], [4.16, 1.353, 7.2], [6.24, 2.818, 7.191], [6.242, 4.286, 5.117], [4.159, 11.646, 9.27], [4.159, 1.35, 11.345], [6.239, 2.816, 11.315], [6.241, 4.301, 9.255], [4.157, 11.636, 13.412], [4.157, 1.374, 15.487], [6.24, 2.899, 15.512], [6.239, 4.297, 13.378], [4.14, 5.916, 0.931], [4.163, 7.256, 3.1], [6.248, 8.698, 3.105], [6.244, 10.205, 1.04], [4.163, 5.752, 5.142], [4.16, 7.239, 7.203], [6.241, 8.698, 7.203], [6.242, 10.192, 5.151], [4.16, 5.763, 9.27], [4.159, 7.237, 11.34], [6.239, 8.694, 11.313], [6.24, 10.184, 9.261], [4.159, 5.756, 13.407], [4.157, 7.286, 15.465], [6.242, 8.803, 15.51], [6.238, 10.18, 13.367], [-0.007, 11.79, 17.591], [-0.001, 1.625, 19.563], [2.096, 3.085, 19.602], [2.081, 4.46, 17.478], [0.017, 11.844, 21.579], [8.322, 1.624, 23.576], [2.098, 3.071, 23.533], [2.08, 4.721, 21.577], [-0.006, 5.882, 17.626], [8.318, 7.428, 19.662], [2.097, 8.903, 19.639], [2.076, 10.346, 17.549], [0.021, 6.053, 21.601], [0.103, 7.521, 23.489], [2.104, 8.917, 23.553], [2.182, 10.426, 21.695], [4.161, 11.783, 17.645], [4.15, 1.537, 19.703], [6.217, 3.091, 19.644], [6.232, 4.448, 17.501], [4.147, 11.858, 21.611], [4.161, 1.538, 23.496], [6.223, 3.076, 23.545], [6.239, 4.758, 21.612], [4.159, 5.883, 17.588], [4.159, 7.392, 19.637], [6.219, 8.908, 19.594], [6.239, 10.344, 17.505], [4.138, 6.044, 21.594], [4.063, 7.492, 23.498], [6.227, 8.906, 23.543], [6.138, 10.51, 21.574], [0.022, 11.841, 25.594], [0.009, 1.596, 27.644], [2.098, 3.064, 27.698], [2.092, 4.513, 25.616], [0.02, 11.862, 29.689], [8.326, 1.606, 31.708], [2.097, 3.016, 31.569], [2.084, 4.717, 29.663], [0.02, 6.008, 25.582], [8.323, 7.425, 27.714], [2.099, 8.9, 27.681], [2.082, 10.286, 25.524], [0.023, 6.047, 29.645], [0.109, 7.489, 31.529], [2.112, 8.836, 31.517], [2.184, 10.434, 29.736], [4.145, 11.834, 25.595], [4.15, 1.509, 27.725], [6.225, 3.074, 27.701], [6.234, 4.544, 25.613], [4.15, 11.871, 29.658], [4.161, 1.52, 31.552], [6.229, 3.019, 31.568], [6.244, 4.744, 29.681], [4.145, 6.004, 25.584], [4.164, 7.398, 27.711], [6.226, 8.909, 27.697], [6.246, 10.374, 25.619], [4.145, 6.037, 29.651], [4.062, 7.443, 31.56], [6.225, 8.824, 31.557], [6.143, 10.523, 29.672]]}, "run_times": ["r²SCAN+rVV10 relaxation of a strained layer in VASP, 2 runs (4 to 32 atoms): 118 to 2,021 s each on 16 vCPUs (AMD EPYC).", "r²SCAN and HSE06 levels of a strained layer in VASP, 2 runs (4 to 32 atoms): 110 to 2,568 s each on 16 vCPUs (AMD EPYC).", "r²SCAN levels of a strained layer, without and with spin–orbit coupling, in VASP, 2 runs (4 to 32 atoms): 64 to 976 s each on 16 vCPUs (AMD EPYC).", "r²SCAN relaxation of the superlattice in VASP (128 atoms): 2,151 s on 60 vCPUs (AMD EPYC)."]}